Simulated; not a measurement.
{"formula": "KCaPuBr6", "space_group": "P-31c", "property": "magnetic ground state among collinear orders", "method": {"name": "r²SCAN+U (U = 1 eV on Pu)", "program": "dft", "known_error": "Our tests don't give its error for the magnetic order of a compound of Np or Pu, and it can choose the wrong order, or give one to a crystal that really has none."}, "notes": ["The moments are spins alone, and a site's is that within a sphere whose radius is about 0.4 of its atom's shortest bond.", "The values with spin–orbit coupling rest on a further run, with no atom moved and the spins started along c. All the others leave it out. A small change in an actinide's spin doesn't show that the coupling matters little.", "The moments on plutonium are the spins alone, without the orbital moment, which opposes the spin and is usually as large or larger. The real moments on plutonium, and their order, may be quite different, or they may vanish. With five 5f electrons plutonium's real moment is about 1 μB at most, and with six it is zero, so a larger spin here doesn't mean a larger real moment.", "With spin–orbit coupling a gap in r²SCAN+U is usually too narrow, so it needn't be nearer the real one than the gap without."], "caution": "Some of these results are doubtful; see the notes after them.", "structure": {"cell": {"a": 7.505, "c": 13.991}, "sites": [["K", "2b", 0, 0, 0], ["Ca", "2c", "1/3", "2/3", 0.25], ["Pu", "2d", "2/3", "1/3", 0.25], ["Br", "12i", 0.0007, 0.3647, 0.6336]], "relaxed_in": "r²SCAN+U (U = 1 eV on Pu)", "starting_structure": "a calculated one from the Alexandria database"}, "values": {"magnetic_order": "ferromagnetic", "kind_of_order_is_decided_in_this_method": false, "net_moment_μB_per_formula_unit": 5.0, "magnetisation_T": 0.17, "site_moments_μB": {"Pu": 4.81}, "with_spin_orbit": {"sizes_of_spin_moments_μB": {"Pu": 4.65}, "net_spin_moment_μB_per_formula_unit": 4.86}, "without_it_on_the_same_k_points": {"sizes_of_spin_moments_μB": {"Pu": 4.81}, "net_spin_moment_μB_per_formula_unit": 5.0}}, "ground_state": {"method": "r²SCAN+U", "program": "dft", "energy_above_hull_meV_per_atom": 7}, "notes_on_the_results": {"notes": ["The magnetic order is undecided, since the lowest states are too close to rank with confidence. One of them has opposed spins and no net moment, and the values are for another. The spins lie 7.5 Å or more apart and hardly couple, so they would be paramagnetic at all but the lowest temperatures.", "This is the lowest state found from nine collinear starts. With the full k-points, and relaxed only where that promised a gain, the best other state, in which the share of Pu–Pu pairs that are opposed is none at 7.50 Å and all at 8.22 Å, lies within 0.1 meV per Pu of it.", "An order of the f orbitals strains the crystal by up to 0.2% and shifts atoms by up to 0.02 Å, which is averaged out in the structure that is given.", "The electrons with a U may settle in several states, and this is the lowest that a search found in this cell. The orbitals with a U have less symmetry than the starting structure, and the atoms were free to follow. A run that starts from free atoms' orbitals, with high parallel spins, ends instead in a metal. That lies 56 meV per atom above the lowest state that a search of the orbitals finds, with both on a starting guess that a learned potential had relaxed and DFT hadn't."]}}